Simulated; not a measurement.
{"formula": "Sr2AgGa", "space_group": "P4/mmm", "property": "orbital make-up of the electronic states", "method": {"name": "r²SCAN, with Löwdin's projections of the states", "program": "our DFT code", "known_error": "In our tests on 61 crystals, our DFT code and VASP agreed within 0.05 eV on a centre and 1 point on a share nine times in ten, but another choice of orbitals often changes a share by 10 to 60% of itself, and typically moves a centre by 0.1 eV, or by 0.3 for an early metal's d and 0.7 for a metal's p."}, "notes": ["Our DFT code projects the states on free atoms' orbitals, made orthogonal by Löwdin's method, and our own script averages over energy, so counts and shares are approximate.", "A shell's centre is the mean energy of the middle 80% of its filled states, over all its element's atoms, and its marks are the means around their 10% and 90% points. Its count includes its share of the bonds, so a formally empty shell has one too.", "Energies are from the Fermi level, and states are counted down to −12 eV, or −17 for Ga 4s and Ga 4p. A shell may have gaps between its marks, so its centre is a mean and needn't be a level. Weight in a distant band can pull a mark far out, and the centre too.", "Densities of states are of both spins, and are converged to about 5%, except beside narrow peaks and in dips. Those at the Fermi level are averaged over about 0.1 eV, so beside a steep edge they take in its tail.", "The rest of the states lies in shells that aren't named, such as most elements' outer s, or in no orbital, as between the atoms. Most metals' empty p shells aren't projected on, so their neighbours' counts and shares take in part of that weight.", "The empty d shell of Sr is projected on for the shares, and not for the counts.", "The d shell of Sr is wide enough to take in part of the neighbours' states, so its weight at the Fermi level can be too high."], "structure": {"cell": {"a": 3.86, "c": 7.912}, "sites": [["Sr", "2g", 0, 0, 0.2547], ["Ag", "1c", 0.5, 0.5, 0], ["Ga", "1d", 0.5, 0.5, 0.5]], "relaxed_in": "r²SCAN", "starting_structure": "a calculated one from the Alexandria database"}, "values": {"filled_shells": {"Ag 4d": {"electrons_per_atom": 9.9, "centre_eV": -4.76, "lower_mark_eV": -4.9, "upper_mark_eV": -4.6}, "Ga 4s": {"electrons_per_atom": 1.7, "centre_eV": -5.71, "lower_mark_eV": -6.6, "upper_mark_eV": -3.3}, "Ga 4p": {"electrons_per_atom": 2.8, "centre_eV": -1.08, "lower_mark_eV": -2.9, "upper_mark_eV": -0.2}}, "states_at_the_fermi_level_per_eV_per_atom": 0.7, "mean_states_per_eV_per_atom_in_ranges_from_the_fermi_level": {"−1.5 to 0 eV": 0.55, "−0.3 to 0 eV": 0.69, "0 to 0.3 eV": 0.62, "0 to 1.5 eV": 0.52}, "shares_at_the_fermi_level_percent": {"Sr 4d": 46, "Ga 4p": 33, "Ag 4d": 1, "Ga 4s": 1, "the rest": 18}, "states_at_the_fermi_level_per_eV_per_atom_of_its_element": {"Sr 4d": 0.65, "Ag 4d": 0.034, "Ga 4s": 0.029, "Ga 4p": 0.93}}, "ground_state": {"method": "r²SCAN", "program": "our DFT code", "energy_above_hull_meV_per_atom": 92, "magnetic_order": "none"}, "notes_on_the_results": {"notes": ["Within 1.5 eV of the Fermi level the density of states, per eV and atom and averaged over about 0.1 eV, is highest (0.74) at −0.30 eV. Within 1.5 eV of the Fermi level it is lowest (0.40) at −0.95 eV."]}, "run_times": {"this_property": ["Our DFT code, r²SCAN single point with density of states, 2 runs (4 atoms, 405 k-points, 2,601-point k-mesh for the density of states): 29 to 38 s each on 4 vCPUs (Intel Xeon).", "Of these, the runs added for the analysis of the shells (methods run: r²SCAN) used 2.5 vCPU-minutes.", "Of these, the runs added for the analysis of the Fermi level (methods run: r²SCAN) used 1.9 vCPU-minutes.", "A calculation may also rest on runs that weren't added for it."]}}